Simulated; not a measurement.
{"formula": "Ag6TaVS8", "space_group": "P-4m2", "property": "piezoelectric response", "method": {"name": "r²SCAN+rVV10, from the Berry phases and stresses of strained cells, the Born charges and the vibrations at Γ, at 0 K, with the response to a field in r²SCAN", "program": "dft", "known_error": "In our tests of r²SCAN on three crystals like wurtzite, d₃₃ was 2 to 20% from the measured one, and a soft crystal's coefficients, or those whose electrons' and atoms' parts largely cancel, can be much further off."}, "notes": ["The coefficients are the independent ones of one domain, in Voigt's notation, with x along a and y in the plane of a and b. e is for a held strain, and d for a free crystal. Both change sign in the inverted crystal.", "The values leave out spin–orbit coupling.", "The remaining notes are on the crystal's structure and ground state.", "r²SCAN+rVV10 puts Cu's and Ag's filled d levels too high, so such a compound's gap is typically 0.6 to 1.1 eV too narrow, and can close."], "caution": "Some of these results are doubtful; see the notes after them.", "structure": {"cell": {"a": 8.437, "c": 5.973}, "sites": [["Ag", "1a", 0, 0, 0], ["Ag", "1b", 0.5, 0.5, 0], ["Ag", "4i", 0.2479, 0.2479, 0.5], ["Ta", "1c", 0.5, 0.5, 0.5], ["V", "1d", 0, 0, 0.5], ["S", "4j", 0.2159, 0, 0.2827], ["S", "4k", 0.2738, 0.5, 0.2752]], "relaxed_in": "r²SCAN+rVV10", "starting_structure": "a calculated one from the Open Quantum Materials Database"}, "values": {"largest_longitudinal_e_C_per_m2": 0.05, "largest_longitudinal_d_pC_per_N": 4.6, "largest_shear_d_pC_per_N": 8.0, "size_of_hydrostatic_d_pC_per_N": 0.0, "largest_longitudinal_g_mV_m_per_N": 94.7, "largest_thickness_coupling_k2_percent": 0.2, "largest_shear_thickness_coupling_k2_percent": 0.7, "largest_clamped_film_e31f_C_per_m2": 0.08, "largest_harvesting_figure_GPa": 0.12, "e_C_per_m2": {"e15": -0.04, "e31": -0.04}, "d_pC_per_N": {"d15": -7.8, "d31": -4.0}, "elastic_constants_GPa": {"C11": 39.0, "C12": 28.1, "C13": 12.4, "C33": 54.8, "C44": 5.4, "C66": 21.1}}, "ground_state": {"method": "r²SCAN+rVV10", "program": "dft", "energy_above_hull_meV_per_atom": 46, "magnetic_order": "none"}, "notes_on_the_results": {"notes": ["The longitudinal e is largest in size along (x, y, z) = (0.82, 0.00, 0.58), at −0.05 C/m². Of that, +0.10 comes from the electrons with the atoms held, and −0.15 from the atoms' shifts, to which the vibration at 374 cm⁻¹ (80% S and 18% Ta, by kinetic energy) gives −0.09.", "A plate's most nearly longitudinal thickness vibration has a coupling k² of up to 0.2%, with the plate's normal along (x, y, z) = (0.82, 0.00, 0.58). Along it, the static permittivity with the cell held is 5.4, and the stiffness against stretching is 34 GPa. A shear thickness vibration's k² is up to 0.7%, with the normal along (x, y, z) = (0.50, 0.50, 0.71). Its motion is along (x, y, z) = (0.71, −0.71, 0.00), with an e of 0.04 C/m² in size and a stiffness at zero field of 5.4 GPa. The static permittivity along that normal is 5.4.", "In a film that its substrate holds in the plane, the transverse coefficient e₃₁,f, which is the charge on its faces for a stretch in the plane, is up to 0.08 C/m² in size, with the film's normal along (x, y, z) = (0.54, 0.00, 0.84). With that normal, e₃₁,f is +0.08 C/m² for a stretch along (x, y, z) = (0.00, 1.00, 0.00), against +0.02 for one across that. Of the +0.08, −0.15 comes from the electrons with the atoms held, and +0.23 from the atoms' shifts, to which the vibration at 373 cm⁻¹ (80% S and 18% Ta, by kinetic energy) gives +0.14. The harvesting figure e₃₁,f²/ε is up to 0.12 GPa, with the normal along (x, y, z) = (0.54, 0.00, 0.84), where the film's relative permittivity is 5.4.", "In size, the largest longitudinal d is 4.6 pC/N, along (x, y, z) = (0.82, 0.00, 0.58). The largest voltage coefficient g of a plate with electrodes on its faces, which is d over the free crystal's permittivity, both along its normal, is 94.7 mV m/N, along (x, y, z) = (0.82, 0.00, 0.58). The largest shear coefficient of any cut is 8.0 pC/N in size, with the field along c, and the shear in the plane normal to the field. The crystal isn't polar, so an equal pressure on all sides gives no polarisation.", "No total e here reaches 0.1 C/m², and two programs' values can differ by 0.02 C/m², so e and the figures that follow from it are rough.", "The lowest vibration at Γ, at 12 cm⁻¹, is too near zero to tell whether the crystal would distort."]}, "run_times": {"this_property": ["r²SCAN+rVV10 finite-difference Γ-point phonons with their ground state (16 atoms, 54 k-points): 1.9 min on 16 vCPUs (AMD EPYC).", "r²SCAN DFPT permittivity and Born charges with their ground state (16 atoms, 54 k-points, further k-points of its own for the field's response): 21 s on 16 vCPUs (AMD EPYC).", "r²SCAN+rVV10 single point with Berry-phase polarisation (16 atoms, 96 k-points): 29 s on 4 vCPUs (AMD EPYC).", "r²SCAN+rVV10 single point with Berry-phase polarisation, 4 runs (16 atoms, 96 k-points): 11 to 55 s each on 16 vCPUs, summing to 98 s.", "Together these used 64 vCPU-minutes."]}}